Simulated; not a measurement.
{"formula": "LiBa2B5O10", "space_group": "P2_1/m", "property": "Bader charges", "method": {"name": "r²SCAN, with Bader's analysis of the density", "program": "our DFT code", "known_error": "In our tests on over 100 crystals, our DFT code's and VASP's mean charges of an element differed by 0.01 e in the median, and by about 0.3 e at most, in perchlorates, where our DFT code's match a calculation with all the electrons."}, "notes": ["Sites are numbered by element in the order of the structure's list, and are given only where an element's atoms differ by 0.05 e or more.", "A Bader charge is not an oxidation state: in a salt it's usually smaller, and in an alloy it also counts how the atoms share the space.", "Our own script averages the atoms' charges, and gives any maximum of the density on a bond between two like atoms of a non-metal or metalloid to those atoms.", "The remaining notes are on the crystal's structure and ground state.", "The gap in r²SCAN is typically 20 to 30% too narrow, by our tests."], "structure": {"cell": {"a": 4.416, "b": 14.581, "c": 6.719, "beta": 104.31}, "sites": [["Li", "2e", 0.0125, 0.25, 0.0229], ["Ba", "4f", 0.3338, 0.5885, 0.6966], ["B", "2e", 0.2334, 0.25, 0.4974], ["B", "4f", 0.0484, 0.5796, 0.1779], ["B", "4f", 0.44, 0.1637, 0.8239], ["O", "2e", 0.0529, 0.25, 0.3053], ["O", "2e", 0.3775, 0.25, 0.9167], ["O", "4f", 0.1715, 0.5131, 0.3096], ["O", "4f", 0.2201, 0.6454, 0.1052], ["O", "4f", 0.2779, 0.0868, 0.8973], ["O", "4f", 0.3319, 0.1678, 0.5974]], "relaxed_in": "r²SCAN", "starting_structure": "a calculated one from the Materials Project"}, "values": {"mean_charges_e": {"Li": 0.9, "Ba": 1.67, "B": 2.42, "O": -1.63}, "charges_of_unlike_sites_e": {"O1": -1.63, "O2": -1.65, "O3": -1.59, "O4": -1.65, "O5": -1.64, "O6": -1.64}, "mean_basin_volumes_Å3": {"Li": 2.8, "Ba": 24.6, "B": 1.4, "O": 15.0}}, "ground_state": {"method": "r²SCAN", "program": "our DFT code", "energy_above_hull_meV_per_atom": 0, "magnetic_order": "none"}, "run_times": {"this_property": ["Our DFT code, r²SCAN single point with Bader charges (36 atoms, 108 k-points): 24 s on 16 vCPUs (AMD EPYC)."]}}